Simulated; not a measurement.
{"formula": "Ba3CeHf2O9", "space_group": "P-3m1", "property": "refractive index and optical absorption", "method": {"name": "r²SCAN by independent particles, moved to HSE06's gap, without excitons, local fields, phonons or spin–orbit coupling", "program": "dft", "known_error": "In our tests on 54 crystals with direct gaps over 1.2 eV, it missed the refractive index measured below the gap by 3% on average, while Abbe numbers were about a quarter too high, and absorption near the edge was often only half the measured."}, "notes": ["r²SCAN misplaces the f levels of Ce, so the transitions from or to them are unreliable.", "The onsets share the error of HSE06's gap. In our three tests on gaps that end in an empty f level, HSE06 without spin–orbit coupling lay 0 to 1.1 eV above the measured optical gap.", "The remaining notes are on the crystal's structure and ground state.", "The gap in r²SCAN is typically 20 to 30% too narrow, by our tests."], "caution": "Some of these results are doubtful; see the notes after them.", "values": {"refractive_index_at_long_wavelengths": 2.0, "electronic_permittivity": 4.0, "refractive_index_at_589_nm": 2.04, "birefringence_at_long_wavelengths": 0.003, "birefringence_at_589_nm": 0.003, "abbe_number": 36, "onset_of_direct_absorption_at_1_per_μm_eV": 4.6, "onset_above_band_gap_eV": 0.3, "onset_of_direct_absorption_at_10_per_μm_eV": 4.69, "direct_absorption_at_589_nm_per_μm": 0, "efficiency_of_an_ideal_solar_cell_0.5_μm_thick_by_direct_absorption_percent": 0.0}, "structure": {"cell": {"a": 6.025, "c": 7.403}, "sites": [["Ba", "1a", 0, 0, 0], ["Ba", "2d", "1/3", "2/3", 0.3306], ["Ce", "1b", 0, 0, 0.5], ["Hf", "2d", "1/3", "2/3", 0.8414], ["O", "3e", 0.5, 0, 0], ["O", "6i", 0.1726, 0.8274, 0.6765]], "relaxed_in": "r²SCAN", "starting_structure": "a calculated one from the Alexandria database"}, "ground_state": {"method": "r²SCAN", "program": "dft", "energy_above_hull_meV_per_atom": 20, "magnetic_order": "none"}, "notes_on_the_results": {"notes": ["Every transition is moved up by 1.64 eV, which makes the least direct gap 4.31 eV, as in HSE06. That is also its band gap, to within 0.02 eV.", "The transition across r²SCAN's least direct gap, at K, is forbidden or nearly so: its Kane energy 2|p|²/m is under 0.01 eV. No transition at that point up to 3.0 eV higher has a mean Kane energy of 1 eV.", "Up to 11 eV, the mean ε₂, smoothed by 0.1 eV, has peaks of 2.0 at 5.7 eV and 6.6 at 8.9 eV.", "Spin–orbit coupling, which is left out, narrows the least direct gap by 0.07 eV, and may move the onsets by as much."]}, "run_times": {"this_property": ["HSE06 single point with band energies (15 atoms, 36 k-points, bands at 3 k-points): 43 s on 16 vCPUs (Intel Xeon).", "r²SCAN single point with independent-particle optics (15 atoms, 100 k-points, 160 bands, k·p interpolation between the k-points): 55 s on 4 vCPUs (AMD EPYC).", "r²SCAN single point with independent-particle optics (15 atoms, 100 k-points, 1 k-point for the optics, 62 empty bands): 14 s on 4 vCPUs (AMD EPYC).", "Together these used 16 vCPU-minutes."]}}